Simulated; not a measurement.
{"formula": "TlHgBrF2", "space_group": "P2_1/m", "property": "band gap", "method": {"name": "HSE06, without phonons or spin–orbit coupling, but for the values that name the coupling", "program": "dft", "known_error": "In our tests on 150 semiconductors to which it gave 1 to 4 eV, HSE06 missed the measured gap by 0.3 eV on average, and was up to about 1 eV too narrow in ionic ones."}, "notes": ["HSE06's band edges were sought on its k-mesh, at points where the ground state's bands lie at or near their edges, and where its own levels pointed to a narrower gap. So a place that symmetry doesn't fix is usually taken from those bands, and is only rough.", "The change that spin–orbit coupling makes to the gap is from HSE06 made self-consistent with it.", "In our tests on five halides of Tl or Pb, HSE06's gap with the coupling was 0.4 to 1.0 eV narrower than the measured one.", "Coordinates of k are in the reciprocal axes of the conventional cell."], "caution": "The crystal's structure or ground state is in some doubt; see the notes after the results.", "values": {"band_gap_eV": 2.57, "gap_type": "indirect", "valence_top_at": "near k = (0.01, 0.26, −0.5)", "conduction_bottom_at": "zone-boundary point k = (0, 0, 0.5)", "least_direct_gap_eV": 2.84, "least_direct_gap_at": "near k = (0.07, 0, 0.42)", "band_gap_with_spin_orbit_eV": 2.54, "least_direct_gap_with_spin_orbit_eV": 2.79}, "structure": {"cell": {"a": 6.461, "b": 4.015, "c": 8.645, "beta": 105.36}, "sites": [["Tl", "2e", 0.2273, 0.25, 0.4251], ["Hg", "2e", 0.2022, 0.25, 0.9245], ["Br", "2e", 0.5519, 0.25, 0.8277], ["F", "2e", 1.0186, 0.25, 0.648], ["F", "2e", 1.0077, 0.25, 0.1135]], "relaxed_in": "r²SCAN+rVV10", "starting_structure": "a calculated one from the Alexandria database"}, "ground_state": {"method": "r²SCAN+rVV10", "program": "dft", "energy_above_hull_meV_per_atom": 18, "band_gap_eV": 1.91, "band_gap_with_spin_orbit_eV": 1.88, "magnetic_order": "none"}, "notes_on_the_results": {"notes": ["The remaining notes are on the crystal's structure and ground state.", "The crystal's strongest bonds, judged by their lengths, formed layers before its relaxation, and now form a three-dimensional network."]}, "run_times": {"this_property": ["HSE06 single point with band energies, 2 runs (10 atoms): 16 s (18 k-points, bands at 3 k-points) and 19 s (50 k-points, bands at 8 k-points) on 16 vCPUs (Intel Xeon).", "HSE06+SOC single point with band energies (10 atoms, 18 k-points, bands at 3 k-points): 2.1 min on 16 vCPUs (Intel Xeon).", "Together these used 42 vCPU-minutes."]}}